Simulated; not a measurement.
{"formula": "Y5Sn3", "space_group": "P6_3/mcm", "property": "surface energy and work function", "of": {"face": "(1 0 -1 0)", "termination": "Sn, with Y at 0.47 Å beneath it as cut"}, "method": {"name": "r²SCAN on a slab", "program": "dft", "known_error": "In our r²SCAN tests on four faces of Fe and Ni, work functions were 0.25 to 1.0 eV too low, and Fe's mean surface energy matched measurement; other magnets' are untested."}, "notes": ["The slab was started in the crystal's magnetic order, and no other was tried at the face.", "The surface stress is rough: in our test on one face of a metal, it went from 0.8 to 1.9 N/m with the mesh and the thickness.", "The cut breaks 20.3 Y–Sn (3.21 to 3.28 Å) and 13.5 Y–Y (3.85 Å) bonds per nm², for the two new faces together.", "The slab is bare and stoichiometric. A learned potential (PET-OMat) chose its cut and starting positions, from which r²SCAN relaxed it. A reconstruction may have been missed, and no other thickness was tried.", "The values leave out spin–orbit coupling."], "caution": "The crystal's structure or ground state is in some doubt; see the notes after the results.", "structure": {"cell": {"a": 8.956, "c": 6.595}, "sites": [["Y", "4d", "1/3", "2/3", 0], ["Y", "6g", 0.24, 0, 0.25], ["Sn", "6g", 0.6059, 0, 0.25]], "relaxed_in": "r²SCAN", "starting_structure": "a measured one from the Crystallography Open Database", "slab": {"atoms": 32, "thickness_A": 15.5, "surface_cell": {"a": 6.6, "b": 8.96, "gamma": 90.0}}}, "values": {"surface_energy_J_per_m2": 1.17, "work_function_eV": 4.44, "tensile_surface_stress_averaged_over_directions_N_per_m": 1.0, "outer_atoms_move_out_from_slab_middle_A": {"Sn": -0.01}}, "ground_state": {"method": "r²SCAN", "program": "dft", "energy_above_hull_meV_per_atom": 0, "magnetic_order": "ferromagnetic", "kind_of_order_is_decided_in_this_method": false}, "notes_on_the_results": {"notes": ["Another cut of this face gives 1.18 J/m², as the mean of its two sides.", "The remaining notes are on the crystal's structure and ground state.", "The magnetic order is undecided, since the lowest states are too close to rank with confidence. DFT often gives a metal weak moments that the real one lacks, so this one's may not be real."]}, "run_times": {"this_property": ["The learned potential PET-OMat, first guess at the structure, which DFT may not use (16 atoms): 9 s on 4 vCPUs (AMD EPYC).", "The learned potential PET-OMat, screening and relaxations of candidate slabs, 3 runs (at most 96 atoms): from 49 s (1 face) to 2.5 min (12 faces) on 16 vCPUs (AMD EPYC), summing to 4.3 min.", "r²SCAN relaxation in a fixed cell, 6 runs (spin-polarised, cell with vacuum): from 61 s (32 atoms, 25 k-points, 5 steps) to 10 min (48 atoms, 20 k-points, 5 steps) on 16 vCPUs, summing to 30 min.", "r²SCAN single point, 12 runs (spin-polarised): from 54 s (16 atoms, 490 k-points) to 7.3 min (48 atoms, 35 k-points, cell with vacuum) on 16 vCPUs (AMD EPYC), summing to 35 min.", "Together these used 18 vCPU-hours.", "These runs were for 6 cuts of its faces together."]}}